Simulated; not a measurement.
{"formula": "NaTlCo2Cl8", "space_group": "P-1", "property": "effective masses", "method": {"name": "r²SCAN+U+rVV10 without spin–orbit coupling or phonons, as the bare bands' conductivity masses, averaged over each edge's carriers at 300 K", "program": "The DFT code and BoltzTraP2 26.3.1"}, "notes": ["A carrier's mass is the harmonic mean over directions.", "The distance to the next band is the least at one k-point, among the states within 0.1 eV of the edge.", "The moments are held in their order, which a real crystal may have lost at 300 K. Another order, even of nearly the same energy, can halve or double a heavy mass.", "Values are capped at 50 mₑ. A heavier mass is only rough, and the interpolation's noise can make it far too light.", "These masses can depend strongly on the U, and with the same U two codes differed by a quarter in one of our tests. Real carriers in such a crystal may hop as small polarons, which are left out.", "The remaining notes are on the crystal's structure and ground state.", "In our tests on five chlorides and bromides, the gap in r²SCAN with a U was up to 1.5 eV too narrow.", "r²SCAN+U+rVV10 can choose the wrong magnetic order, or give one to a crystal that really has none.", "With a U, an order of the d orbitals can distort a crystal far more than it really does."], "caution": "Some of these results are doubtful; see the notes after them.", "values": {"electron_mass_mₑ": 38, "electron_masses_by_direction_mₑ": {"at 20° from [101]": 22, "at 4° from [10−1]": 32, "normal to the ac plane": "over 50"}, "electron_density_of_states_mass_mₑ": 14, "effective_density_of_conduction_states_at_300_K_per_cm3": 1.3e+21, "distance_to_the_next_conduction_band_of_its_spin_eV": 0.0, "hole_mass_mₑ": 4.8, "hole_masses_by_direction_mₑ": {"at 10° from [101]": 3.1, "at 3° from [11−1]": 4.2, "at 16° from [1−10]": 15}, "hole_density_of_states_mass_mₑ": 6.1, "effective_density_of_valence_states_at_300_K_per_cm3": 3.8e+20, "distance_to_the_next_valence_band_of_its_spin_eV": 0.04}, "structure": {"cell": {"a": 6.268, "b": 6.282, "c": 9.553, "alpha": 71.22, "beta": 89.71, "gamma": 61.43}, "sites": [["Na", "1a", 0, 0, 0], ["Tl", "1f", 0.5, 0, 0.5], ["Co", "2i", 0.2502, 0.5022, 0.7425], ["Cl", "2i", 0.0662, 0.2343, 0.1846], ["Cl", "2i", 0.1659, 0.676, 0.499], ["Cl", "2i", 0.3064, 0.1097, 0.8154], ["Cl", "2i", 0.4061, 0.5316, 0.1788]], "relaxed_in": "r²SCAN+U+rVV10 (U = 2.3 eV on Co)", "starting_structure": "a calculated one from the Alexandria database"}, "ground_state": {"method": "r²SCAN+U+rVV10", "program": "dft", "energy_above_hull_meV_per_atom": 163, "magnetic_order": "antiferromagnetic"}, "notes_on_the_results": {"notes": ["Electrons: 21.8 mₑ at 20° from [101], 32.2 at 4° from [10−1] and 590 normal to the ac plane, with a harmonic mean of 38.1. Their density-of-states mass, with all bands and valleys, is 14.2 mₑ. At the edge's own wavevector, the next band of its spin lies 0.09 eV higher. Among the states within 0.1 eV of the edge, that vertical distance falls to zero.", "The gap of these bands, 1.33 eV, is well under HSE06's, 2.33, but HSE06 can overstate the gaps of such compounds, so either may be the nearer.", "The magnetic cell is twice as large as the crystal's primitive cell. That folds the bands, so the next band can be the same one, brought from another wavevector.", "The remaining notes are on the crystal's structure and ground state.", "The crystal's relaxation began in space group R-3 with 12 atoms in the primitive cell, and didn't keep that symmetry."], "on_the_method": {"known_error": "We have no test on magnets or on bands as narrow as its electrons' and holes', whose masses depend strongly on the functional and the U, and whose real carriers often hop as small polarons."}}, "run_times": {"this_property": ["r²SCAN+U+rVV10 single point with band energies, 6 runs (24 atoms, 72 k-points, spin-polarised): from 16 s (bands at 1 k-point) to 85 s (bands at 320 k-points) on 16 vCPUs (AMD EPYC), summing to 5.4 min.", "BoltzTraP2, band interpolation and Boltzmann transport (24 atoms, 24 bands, 467 irreducible k-points): 8 s on 4 vCPUs (AMD EPYC).", "Together these used 87 vCPU-minutes."]}}